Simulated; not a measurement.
{"formula": "Fe2RhSe4", "space_group": "C2/m", "property": "band gap", "method": {"name": "HSE06, without phonons or spin–orbit coupling", "program": "dft", "known_error": "In our tests HSE06 left no gap in two magnets that are measured to have one of about 1 eV or more."}, "notes": ["The calculation keeps the crystal's symmetry, so it could miss a gap that needs orbitals or charges to order, or atoms to pair.", "The remaining notes are on the crystal's structure and ground state.", "Without a U, r²SCAN+rVV10 can turn an insulating sulfide or selenide with moments into a metal, as r²SCAN did GaV₄S₈ in our tests, though most such metals had no gap in HSE06 either.", "r²SCAN+rVV10 can give a metal moments that are too large, or that the real one lacks, and can choose the wrong order."], "caution": "The crystal's structure or ground state is in some doubt; see the notes after the results.", "values": {"band_gap_eV": 0.0}, "structure": {"cell": {"a": 12.77, "b": 3.413, "c": 6.235, "beta": 89.66}, "sites": [["Fe", "4i", 0.2076, 0, 0.1423], ["Rh", "2a", 0, 0, 0], ["Se", "4i", 0.1641, 0, 0.7634], ["Se", "4i", 0.4278, 0, 0.74]], "relaxed_in": "r²SCAN+rVV10", "starting_structure": "a calculated one from the Alexandria database"}, "ground_state": {"method": "r²SCAN+rVV10", "program": "dft", "energy_above_hull_meV_per_atom": 99, "band_gap_eV": 0.0, "magnetic_order": "antiferromagnetic"}, "notes_on_the_results": {"notes": ["The remaining notes are on the crystal's structure and ground state.", "In its magnetic order, a distortion strains the crystal by up to 1.0% and shifts atoms by up to 0.09 Å, which is averaged out in the structure that is given."]}, "run_times": {"this_property": ["HSE06 single point with band energies, 2 runs (14 atoms, 64 k-points, bands at 6 k-points, spin-polarised): 1.7 to 2.1 min each on 32 vCPUs (AMD EPYC).", "PBEsol+U single point, 2 runs (14 atoms, 12 k-points, spin-polarised): 10 to 17 s each on 4 vCPUs (AMD EPYC).", "PBEsol+U search for the lowest filling of the orbitals (14 atoms, 12 k-points, spin-polarised, light settings): 75 s on 4 vCPUs (AMD EPYC).", "Together these used 2.2 vCPU-hours."]}}